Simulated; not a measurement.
{"formula": "LuBiO3", "space_group": "Pnma", "property": "point defect", "of": {"defect": "Pb on Bi's site"}, "method": {"name": "HSE06 supercell at one k-point, with the atoms held where r²SCAN left them after a search in PBEsol, and corrected for its size", "program": "VASP 6.6.1, with our DFT code for the band gap and the permittivities, and pydefect 0.10.1 for the correction", "known_error": "Only two deep acceptors' levels were checked, which were 0.06 and 0.13 eV deeper than measured; it binds localised holes less deeply than our study in r²SCAN, by up to 2 eV in the widest gaps."}, "notes": ["Charges from +1 to −1 were calculated, in a supercell of 80 atoms whose images lie 11.4 Å apart. There, at one mean-value k-point, away from Γ, VASP relaxed nine defect structures with PBEsol, and then, with r²SCAN, the best at each charge that the defect held. A relaxation stops, often at its first step in the second functional, once it is predicted to gain under 4 meV more in the first or 8 meV in the second, and that gain is counted. One that runs out of steps may have up to 50 meV left. The size correction (after Kumagai and Oba) uses a static permittivity of 25 to 45 by axis.", "Spin–orbit coupling is left out, and could move a level in the 6p shell of Pb by half an eV or more, though hardly one in its 6s shell.", "Only the nearest neighbours are listed, so longer bonds may be left out.", "In such a compound of Bi, HSE06's gap may be too wide as well as too narrow, and the levels' depths err with it.", "The remaining notes are on the crystal's structure and ground state.", "With spin–orbit coupling a gap in r²SCAN is usually too narrow, so it needn't be nearer the real one than the gap without."], "caution": "Some of these results are doubtful; see the notes after them.", "values": {"host_band_gap_eV": 3.96, "stable_charges": [1, -1], "further_charges_may_be_stable": true, "transition_levels": [{"charges": "+1/-1", "above_valence_band_eV": 0.91, "below_conduction_band_eV": 3.05}]}, "structure": {"cell": {"a": 6.122, "b": 8.282, "c": 5.683}, "sites": [["Lu", "4a", 0, 0, 0], ["Bi", "4c", 0.0333, 0.25, 0.4878], ["O", "4c", 0.4538, 0.25, 0.639], ["O", "8d", 0.1828, 0.5635, 0.669]], "relaxed_in": "r²SCAN", "starting_structure": "a calculated one from the Open Quantum Materials Database"}, "ground_state": {"method": "r²SCAN", "program": "our DFT code", "energy_above_hull_meV_per_atom": 36, "magnetic_order": "none"}, "notes_on_the_results": {"notes": ["VASP then ran HSE06 on four of the defect's structures and on the perfect cell, with the atoms held. Those are the states that were stable in r²SCAN or might become so, and the hybrid hasn't tested any other charge. The valence-band top is the perfect cell's highest level, moved by r²SCAN's step from its k-point to the true top, and the gap of 4.0 eV is HSE06's by our DFT code. These values leave out spin–orbit coupling, which narrows the ground state's gap by 0.46 eV.", "As the Fermi level rises through the gap, the defect's charge goes from +1 to −1. (+1/−1) lies 0.91 eV above the valence-band top and 3.05 eV below the conduction-band bottom. It takes more than one electron at once, but there the charge 0 lies 0.06 eV higher, so near that a negative U isn't shown.", "Counting from the valence-band top, the study from r²SCAN's energies, in the same gap, has (+1/0) at 0.85 eV; (0/−1) at 0.95 eV. That study's energy at a charge of 0 isn't plain r²SCAN's, whose self-interaction tends to spread a carrier. The trapped hole's energy is taken from its orbital, as calculated in the same structure without that carrier.", "At a charge of −1, it has 4 O at 2.33 to 2.77 Å, where Bi had 4 O at 2.18 to 2.71 Å. At a charge of +1, it has 6 O at 2.17 to 2.48 Å, where Bi had 3 O at 2.18 to 2.22 Å.", "With self-interaction taken out, the study in r²SCAN traps a hole 0.95 eV from the valence-band top, at a charge of 0. Methods can differ by half an eV or more on such a carrier, even on one structure.", "Another form of this crystal is 5 meV per atom lower, so this one may be unstable to a distortion that this supercell can't hold.", "The remaining notes are on the crystal's structure and ground state.", "Without spin–orbit coupling, a wide gap in r²SCAN of an oxide of Bi is typically within about 10% of the measured edge of absorption."]}, "run_times": {"this_property": ["Our DFT code, r²SCAN single point (20 atoms, 36 k-points): 10 s on 4 vCPUs (AMD EPYC).", "Our DFT code, HSE06 single point with band energies (20 atoms, 24 k-points, bands at 3 k-points): 95 s on 16 vCPUs (AMD EPYC).", "Our DFT code, r²SCAN single point with band energies (20 atoms, 64 k-points, bands at 4 k-points): 17 s on 4 vCPUs (AMD EPYC).", "Our DFT code, r²SCAN DFPT Γ-point phonons, permittivity and Born charges with their ground state (20 atoms, 36 k-points, further k-points of its own for the field's response): 74 s on 16 vCPUs (AMD EPYC).", "pydefect, finite-size charge corrections, 16 runs: 2 to 3 s each on 4 vCPUs (AMD EPYC), summing to 37 s.", "Its runs, timed or not, include those on the perfect crystal, and the semilocal search for the defect's structures."]}}